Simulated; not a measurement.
{"formula": "LiBa2CoH6", "space_group": "P-3m1", "property": "magnetic ground state among collinear orders", "method": {"name": "r²SCAN", "program": "dft", "known_error": "On insulators without a U in our tests, it told rightly whether a magnet has a net moment or is an antiferromagnet in 124 of 135, missed measured ordered moments by 0.4 μB on average, and gave an order to 9 of 22 that really have none. Its competing phases and elements may have used any of our builds. Put on one zero, their energies agreed within 0.13 meV per atom in nine of ten, but about one magnetic run in fifty ended in another state."}, "notes": ["The moments are spins alone, and a site's is that within a sphere whose radius is about 0.4 of its atom's shortest bond.", "r²SCAN puts the magnetic metals Cr, Fe and Co too low in energy beside many of their compounds, so this crystal's energy above the hull may be too high."], "caution": "Some of these results are doubtful; see the notes after them.", "structure": {"cell": {"a": 5.563, "c": 4.706}, "sites": [["Li", "1a", 0, 0, 0], ["Ba", "2d", "1/3", "2/3", 0.2586], ["Co", "1b", 0, 0, 0.5], ["H", "6i", 0.1501, 0.8499, 0.721]], "relaxed_in": "r²SCAN", "starting_structure": "a calculated one from the Alexandria database"}, "values": {"magnetic_order": "antiferromagnetic", "kind_of_order_is_decided_in_this_method": true, "net_moment_μB_per_formula_unit": 0.0, "site_moments_μB": {"Co": [1.46, -1.46]}, "list_of_orders": [{"order": "the ground state's order (spins opposed in none of the Co–Co pairs at 4.71 Å and 2/3 at 5.56 Å)", "energy_meV_per_magnetic_atom": -32}, {"order": "spins opposed in all of the Co–Co pairs at 4.71 Å and 2/3 at 5.56 Å", "energy_meV_per_magnetic_atom": -27}, {"order": "spins opposed in all of the Co–Co pairs at 4.71 Å and none at 5.56 Å", "energy_meV_per_magnetic_atom": -11.6}, {"order": "parallel spins", "energy_meV_per_magnetic_atom": 0}]}, "ground_state": {"method": "r²SCAN", "program": "dft", "energy_above_hull_meV_per_atom": 25}, "notes_on_the_results": {"notes": ["By their coarse meshes of k-points, the list's energies can be several meV off.", "Spins are parallel out to 4.71 Å, and opposed in 2/3 of the Co–Co pairs at 5.56 Å and in 2/3 at 7.29 Å. The spins form alternating (100) layers, 4.8 Å apart.", "This is the lowest state found from five collinear starts. The list's distances and energies, per Co, are from rougher runs with fewer k-points, on the structure relaxed from parallel spins. With the full k-points, and relaxed only where that promised a gain, this state lies 32 meV per Co below parallel spins. Relaxing this order promised next to no gain, so its structure is the one to which the parallel start relaxed. The list leaves out the state without moments, which lies at +920.", "By our own fit to the orders' energies, the couplings compete. So a non-collinear order, which this search leaves out, is likely to be lower.", "Without a U, the gap in r²SCAN of a compound with moments on an open d shell can be several times too narrow."]}}